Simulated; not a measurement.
{"formula": "Ba2Cu3GaSn4", "space_group": "P-4m2", "property": "plasma frequency and Fermi velocity", "method": {"name": "r²SCAN", "program": "The DFT code and BoltzTraP2 26.3.1", "known_error": "In our tests on 28 metals, its plasma frequencies missed the measured ones by 13% in the median and were mostly too high, most of all in the magnets Fe and FeSn, at 1.7 and 2.6 times the measured."}, "notes": ["BoltzTraP2 interpolated the bands from 3915 irreducible k-points. The sums over the Fermi surface are at 300 K, without spin–orbit coupling. The plasma frequency is Drude's, unscreened. All electrons are taken to have one mean free path λ, which isn't calculated. Correlations that make electrons heavier are left out."], "structure": {"cell": {"a": 4.645, "c": 11.161}, "sites": [["Ba", "2g", 0, 0.5, 0.2458], ["Cu", "1a", 0, 0, 0], ["Cu", "2g", 0, 0.5, 0.6274], ["Ga", "1b", 0.5, 0.5, 0], ["Sn", "1c", 0.5, 0.5, 0.5], ["Sn", "1d", 0, 0, 0.5], ["Sn", "2g", 0, 0.5, 0.8668]], "relaxed_in": "r²SCAN", "starting_structure": "a calculated one from the Alexandria database"}, "values": {"plasma_frequency_eV": 4.34, "rms_fermi_velocity_1e5_m_per_s": 6.9, "resistivity_times_mean_free_path_1e-16_ohm_m2": 19.1, "lowest_plasma_frequency_eV": 2.57, "highest_plasma_frequency_eV": 5.0, "resistivity_times_mean_free_path_along_best_axis_1e-16_ohm_m2": 14.7, "resistivity_times_mean_free_path_along_worst_axis_1e-16_ohm_m2": 47.0}, "ground_state": {"method": "r²SCAN", "program": "dft", "energy_above_hull_meV_per_atom": 65, "magnetic_order": "none"}, "notes_on_the_results": {"notes": ["The plasma frequency is 5.00 eV in the ab plane and 2.57 along c, with a root mean square of 4.34. On their own k-mesh, these sums have 0.36 states per eV and atom at the Fermi level.", "The resistivity times λ is 14.7 × 10⁻¹⁶ Ω m² in the ab plane and 47.0 along c, with a harmonic mean of 19.1."]}, "run_times": {"this_property": ["r²SCAN single point with band energies (10 atoms, 196 k-points, bands at 40 k-points): 36 s on 4 vCPUs (AMD EPYC).", "r²SCAN single point with band energies, 12 runs (10 atoms, 196 k-points): from 16 s (bands at 92 k-points) to 98 s (bands at 1,440 k-points) on 16 vCPUs, summing to 9.0 min.", "BoltzTraP2, band interpolation and Boltzmann transport, 5 runs (10 atoms, 6 bands): from 4 s (40 irreducible k-points) to 16 s (1,440 irreducible k-points) on 4 vCPUs (AMD EPYC), summing to 38 s.", "BoltzTraP2, band interpolation and Boltzmann transport (10 atoms, 6 bands, 3,915 irreducible k-points): 3.2 min on 32 vCPUs (Intel Xeon).", "Together these used 4.2 vCPU-hours."]}}